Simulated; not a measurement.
{"formula": "C", "crystal": "diamond", "space_group": "Fd-3m", "property": "how much a point defect lowers the lattice thermal conductivity", "of": {"defect": "Cu on C's site", "site": "8a (0.125, 0.125, 0.125)", "charge": -1, "unpaired_electrons": 2, "guest's_distance_from_that_site_in_r²SCAN_Å": 0.08, "masses_amu": {"Cu": 63.5, "C": 12.0}, "1e20_per_cm3_as_percent_of_the_atoms": 0.056}, "series": ["Defects on C's site in diamond, at a charge of −1, as scatterers of heat", "Cu on C's site in diamond, at each charge, as a scatterer of heat", "Cu on C's site in different crystals, at a charge of −1, as a scatterer of heat"], "method": {"programs": "VASP 6.6.1 for the forces, phono3py 4.13 for three-phonon scattering and the Boltzmann equation, FourPhonon 1.3 for four-phonon scattering, and our own scripts for the sum over the three lowest branches, isotope scattering (by Tamura's formula), relaxations, force constants and T-matrix", "steps": ["The defect's spin and starting structure were taken from a separate search of ours in VASP, among several structures. By that search's energies in r²SCAN, set against HSE06's band edges, this is its stable charge for Fermi levels from 2.89 to 4.14 eV above the valence-band top, in a gap of 5.3 eV.", "It was relaxed in r²SCAN in supercells of 64 and 216 sites, and from r²SCAN's structure in HSE06 and in PBEsol in 64, each at that method's own lattice constants, in a uniform background charge, with its spin held. Its distances and stretching constants are given for the large supercell in r²SCAN, and for the small one in the other two. ", "In each of those, force constants were calculated for the guest and its first neighbours, and for any far-moved or spin-bearing atoms and their neighbours, by moves of ±0.02 Å, with symmetry used for equivalent atoms. In r²SCAN's small supercell that was done for the nearest 17 atoms, out to about the second neighbours, and every method takes the outer ones' part from there. HSE06 and PBEsol take the change from the small supercell to the large one from r²SCAN. Further out, to about 7 Å, the change in the force constants comes from the defect's strain and the pure crystal's third-order constants.", "Each phonon's rate of scattering is the T-matrix's, which holds to all orders for one defect in an endless crystal (after Mingo and others, 2010). It's averaged over the defect's orientations, multiplied by the concentration, and added to the phonon's other rates. A rate that is given for a frequency is a weighted mean over the phonons within about 12% of it, each scaled to it as the fourth power (or within about 20% and as the square, for the pure crystal's). So near a sharp resonance it can be far from the rate at that very frequency. Mass and bonds interfere, so their separate parts don't add up to the whole. A resonance here is a frequency at which one scattering channel's phase shift rises through an odd multiple of π/2, where that channel scatters as strongly as it can. It may be sharp or very broad, and is counted only if the shift goes on by at least 0.1π before it falls back. The shifts are found with the crystal's spectrum smoothed over about 0.2% of its highest frequency, so a resonance that needs a sharper feature of that spectrum, such as a flat band's edge, isn't counted. In 200 tests on coarser grids of frequencies and wavevectors, 96% gave the same result within 3%. In the others the lowest resonance moved by up to 60%, or was found on only one grid.", "The pure crystal was relaxed in each method, at 0 K and with no thermal expansion. HSE06's was relaxed in r²SCAN with the hybrid's change in the forces and stress added, as found in a supercell of 64 atoms.", "Its harmonic force constants come from moving each atom by ±0.02 Å, in r²SCAN in a supercell of 216 atoms. HSE06's and PBEsol's are those, plus the method's own difference from r²SCAN in 64 atoms. Each supercell has one k-point, away from Γ, and a cutoff of 420 eV.", "Its third- and fourth-order constants were fitted to the forces in small, randomly shaken supercells, in r²SCAN and in PBEsol. HSE06 has no fit of its own. It takes r²SCAN's, with the third order multiplied by 1.06, the ratio of the two methods' cubic forces in one shaken supercell.", "The conductivity is the lattice's alone, with three-phonon, four-phonon and natural isotope scattering, and is a mean over directions unless one is named. Relaxation times were summed over a mesh of 29,791 wavevectors, except in the three lowest branches, which our own script summed over 6,000 distinct ones that crowd towards Γ. There the three- and four-phonon rates are interpolated, with the three-phonon ones near Γ calculated on meshes two and four times as fine. For longer waves than were calculated, both are taken to fall as the square of the frequency. What the full solution of the Boltzmann equation adds to the relaxation times' result was taken from a mesh of 9,261 wavevectors, and the tunnelling between branches was added."], "known_error": "This method missed our pass mark against measurements at 300 K. For 11 impurities that give few free carriers, r²SCAN's added thermal resistivity is typically off by a factor of 1.6, either way, where the mark was 1.5. The worst three are off by 2.5 to 3, and the conductivity itself typically by 22%. Of 21 pairs of their samples that differ clearly, 15 are in the right order. A twelfth impurity gave no result. It's much worse for dopants that give free carriers. For five in Si, 3C-SiC and GaN, the measured added resistivity is typically four times r²SCAN's, and can be far more, probably because the carriers' own scattering is left out. So these values aren't those of a crystal with that many free carriers. The change in the force constants is cut off beyond the nearest atoms, in every method alike. Against r²SCAN's own forces for a frozen sound wave, on ten dopants, that put the bonds' part of the scattering off by about 10% in the middle of the acoustic band, and by a typical factor of 1.5 (2.7 at worst) at the lowest frequencies tested, either way. Against published calculations of 12 defects, r²SCAN's added resistivity is within 40% for nine. For three shallow dopants it's about two to four times smaller than theirs, which we haven't explained."}, "results": {"r²SCAN": {"mean_conductivity_at_300_K_without_free_carriers_W_per_m_K": {"pure": 2250, "1e17 per cm³": 2220, "1e18 per cm³": 1990, "1e19 per cm³": 1240, "1e20 per cm³": 411, "1e21 per cm³": 115}, "defects_per_cm3_that_lower_it_by": {"a tenth": 8.1e+17, "half": 1.3e+19}, "with_1e20_defects_per_cm3": {"fall_at_300_K_percent": 82, "added_thermal_resistivity_at_300_K_m_K_per_kW": 2.0, "conductivity_at_300_K_with_part_of_the_scattering_W_per_m_K": {"the change of mass alone": 595, "the change of the bonds alone": 482}, "other_conductivities_W_per_m_K": {"at 200 K": {"pure": 4770, "with_defects": 616}, "at 400 K": {"pure": 1540, "with_defects": 382}, "at 600 K": {"pure": 964, "with_defects": 353}, "with boundaries that limit free paths to 20 nm, at 300 K": {"pure": 77.9, "with_defects": 59.4}, "with boundaries that limit free paths to 100 nm, at 300 K": {"pure": 314, "with_defects": 145}, "with boundaries that limit free paths to 1000 nm, at 300 K": {"pure": 1220, "with_defects": 243}}, "below_which_half_of_the_heat_is_carried_by_relaxation_times_at_300_K": {"frequency_THz": {"pure": 14}, "free_path_nm": {"pure": 500}}, "mean_scattering_rates_of_phonons_at_300_K_per_ns": {"4 THz": {"by_the_defects": 4.6, "by_their_mass_alone": 1.0, "by_their_bonds_alone": 2.3, "in_the_pure_crystal": 4.3}, "6 THz": {"by_the_defects": 270, "by_their_mass_alone": 8.2, "by_their_bonds_alone": 17, "in_the_pure_crystal": 8.7}, "8 THz": {"by_the_defects": 510, "by_their_mass_alone": 61, "by_their_bonds_alone": 99, "in_the_pure_crystal": 13}, "12 THz": {"by_the_defects": 200, "by_their_mass_alone": 310, "by_their_bonds_alone": 270, "in_the_pure_crystal": 19}, "16 THz": {"by_the_defects": 150, "by_their_mass_alone": 81, "by_their_bonds_alone": 200, "in_the_pure_crystal": 21}, "24 THz": {"by_the_defects": 120, "by_their_mass_alone": 75, "by_their_bonds_alone": 110, "in_the_pure_crystal": 40}}}, "lowest_resonance": {"frequency_THz": 6.3}, "the_guest's_neighbours": [{"to": "1 C", "distance_Å": 1.76, "stretching_constant_eV_per_Å2": 24.4}, {"to": "1 C", "distance_Å": 1.76, "stretching_constant_eV_per_Å2": 23.1}, {"to": "2 C", "distance_Å": 1.8, "stretching_constant_eV_per_Å2": 18.1}], "C's_neighbours_in_the_pure_crystal": [{"to": "4 C", "distance_Å": 1.54, "stretching_constant_eV_per_Å2": 13.8}], "principal_stiffnesses_against_moving_that_atom_alone_eV_per_Å2": {"Cu": [28.8, 30.0, 42.5], "C in the pure crystal": [46.2, 46.2, 46.2]}}}, "agreement": "Fewer than two methods gave a result, so there's nothing to compare.", "structure": {"host": {"cell_in_Å": {"r²SCAN": {"a": 3.561}, "HSE06": {"a": 3.543}, "PBEsol": {"a": 3.555}}, "sites_in_r²SCAN": [["C", "8a", 0.125, 0.125, 0.125]], "origin_choice": 2, "starting_structure": "a measured one from the Crystallography Open Database"}, "the_guest's_place_in_r²SCAN_as_fractions_of_the_cell": [0.123, 0.148, 0.127], "nearby_atoms_in_r²SCAN_in_Å_from_the_guest_with_x_along_a_and_y_in_the_plane_of_a_and_b": [["Cu", 0.0, 0.0, 0.0], ["C", 1.07, 0.91, -1.07], ["C", -1.06, 0.93, 1.06], ["C", 1.02, -1.1, 0.99], ["C", -0.99, -1.1, -1.02], ["C", -0.03, 1.72, 1.81], ["C", 1.82, 1.71, -0.04], ["C", 0.04, 1.71, -1.82], ["C", -1.81, 1.72, 0.03], ["C", -1.79, -0.09, -1.81], ["C", 1.81, -0.09, 1.79], ["C", -1.82, -0.06, 1.82], ["C", -1.79, -1.88, -0.02], ["C", 1.84, -0.06, -1.84], ["C", 0.02, -1.88, 1.79], ["C", 0.0, -1.88, -1.81], ["C", 1.81, -1.88, 0.0]]}, "notes": {"on all the methods": ["These values are for this defect alone, spread at random, with no clusters or precipitates. The higher concentrations may be far more than the crystal can dissolve.", "A charged defect comes with free carriers or with other defects that balance its charge, and their own scattering is left out, as is any heat that carriers conduct. For a shallow dopant, the free carriers can scatter more than the dopant does.", "Scattering by the defect's spin, or by its hopping between equivalent distortions, is left out.", "Spin–orbit coupling is left out.", "In r²SCAN, the added resistivity at 1e20 per cm³ changes by 1.4% without the finest mesh of wavevectors, by relaxation times, and by 2.6% if the second neighbours' own force constants come from the strain alone.", "The pure crystal's own force constants and scattering rates were calculated once beforehand, in 65 core-hours, which the runs below leave out.", "VASP prints its BRMIX warning once in a charged cell's first, rough run, since that starts from neutral atoms' density. That one is harmless."]}, "run_times": ["r²SCAN relaxation in VASP, 3 runs (64 to 216 atoms): 598 to 1,601 s each on 32 vCPUs (AMD EPYC, Intel Xeon).", "r²SCAN relaxation in VASP, 2 runs (64 atoms): 120 to 324 s each on 16 vCPUs (AMD EPYC, Intel Xeon).", "r²SCAN force constants in VASP (64 atoms): 1,165 s on 16 vCPUs (AMD EPYC).", "the change in the force constants, and the supercell's stability, 4 runs: 1 to 2 s each on 4 vCPUs (AMD EPYC, Intel Xeon).", "r²SCAN force constants in VASP, 4 runs (216 atoms): 791 to 2,029 s each on 32 vCPUs (AMD EPYC, Intel Xeon).", "the T-matrix, and the Boltzmann equation in phono3py, 3 runs: 273 to 430 s each on 16 vCPUs (AMD EPYC, Intel Xeon).", "the scattering's phase shifts, for any resonances, 3 runs: 110 to 116 s each on 16 vCPUs (AMD EPYC).", "HSE06 relaxation in VASP (64 atoms): 357 s on 16 vCPUs (AMD EPYC).", "HSE06 single point, with the orbitals' phases, in VASP (64 atoms): 153 s on 16 vCPUs (AMD EPYC).", "HSE06 force constants in VASP (64 atoms): 2,382 s on 16 vCPUs (AMD EPYC).", "PBEsol relaxation in VASP (64 atoms): 84 s on 16 vCPUs (AMD EPYC).", "PBEsol force constants in VASP (64 atoms): 379 s on 16 vCPUs (Intel Xeon)."]}